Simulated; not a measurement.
{"defect": "a vacancy of O", "passivant": "2 F", "place": "0.6 Å into the amorphous Al₂O₃ from interface 1, amorphous InGaZnO₄ under amorphous Al₂O₃", "stack": "amorphous Al₂O₃ on amorphous InGaZnO₄", "series": ["the passivants of one O vacancy (at O134, a vacancy of O) in a stack of amorphous Al₂O₃ on amorphous InGaZnO₄, by the passivant", "2 F at the O vacancy of amorphous Al₂O₃ in a stack of amorphous Al₂O₃ on amorphous InGaZnO₄, by its depth at interface 1, amorphous InGaZnO₄ under amorphous Al₂O₃", "2 F, at the vacancy that O134 leaves in a stack of amorphous Al₂O₃ on amorphous InGa₃Zn₂O₈, and in stacks made from the same glass, by the channel's share of In among In and Ga"], "model": "The clean cell has 270 atoms and is 11.0 × 11.0 Å in the plane. It repeats 14 Å of amorphous InGaZnO₄ and 11 Å of amorphous Al₂O₃, with no vacuum. The periodic stack has 14 Å of amorphous InGaZnO₄ and 11 Å of amorphous Al₂O₃, with two abrupt interfaces and no hydrogen. Both glasses were melted and quenched together, with walls to keep their cations from mixing, on the learned potential NEP89, and then annealed on the learned potential PET-MAD, while a restraint kept the layers from polarising along the normal. This one was chosen from 8 that r²SCAN relaxed, by their energies, gaps, built-in fields and odd coordinations. r²SCAN aged it by keeping whichever of 630 local disturbances lowered it, and relaxed its atoms and its period at a fixed area. The disorder of so small a cell leaves a built-in field of about 0.4 V/nm in the amorphous InGaZnO₄, in r²SCAN. It is one model of many possible local structures.", "method": "Plane-wave PAW DFT in our DFT code, with waves that fade out about a cutoff of 510 eV and end at 561, the one k-point (¼, ¼, ¼) and 0.01 eV of Gaussian smearing. The meta-GGA r²SCAN and the screened hybrid HSE06 each relaxed all the atoms, at a fixed lattice. The learned potential PET-MAD, which knows no charge, relaxed 48 starts of the bare defect and 58 with the passivant, and proposed their forms. Rough neutral single points, and then the relaxed states' orbitals, suggested which charges could be stable with the Fermi level between about 0.0 and 4.2 eV on HSE06's scale below. No charge past ±4 was tried, nor past ±2 in a cell that differs from the clean one only by an O atom or an added H. r²SCAN relaxed the likeliest forms, and any that were built by rule, with the charge +2, +1 or 0 when bare and +2, +1 or 0 with the passivant. In each charge that the bare defect or the passivated one held, it also relaxed any new form among the lowest two that another learned potential found from those forms and 32 or more distortions. For the bare and the passivated defect that search had two rounds, whose starts and forms are counted together, repeats included. The second had more and other distortions, and handed up to twice as many forms to r²SCAN. HSE06 relaxed the lowest of them, and further starts. Each charge's lowest state was then solved again with a free spin and a search for lower electronic states. A charge counts only if it stays at the defect, and its periodic images are removed by this study's own solution of Komsa and Pasquarello's model for layered dielectrics. The single points are only of the charges that HSE06 holds. So small a cell can't show a shallow level. A layer's band edges are calculated apart, in the same functional on a k-mesh, and lined up by the potential at its inner atoms. They are the bulk material's, and lack a thin layer's confinement, though a monolayer's are those of the lone sheet. A crystal's have r²SCAN's shift from spin–orbit coupling, which nothing else has, and a glass's lie in the tails of its bands. No energy has vibrations or temperature.", "known_errors": "Against 10 measured activation energies of H₂'s reaction with dangling bonds and of the H's loss, with zero-point terms, HSE06 was 0.35 eV off on average (16% of their size). That missed our marks, but beat predicting no change between like cases. The others' mean misses were: HISS 0.36 eV (17%), r²SCAN 0.39 eV (18%). At the Si and Ge of a channel, its barriers counted from H₂ in the gas were on average 0.33 eV too low (21%), and its energies to free an H atom 0.48 eV too high (18%). Some of the measured barriers count from H₂ dissolved in the oxide, which could move that first error by 0.1 eV (6%) either way. Those are all in Si, SiGe, SiC or SiO₂, and no other material's, passivant's or step's energy was checked. r²SCAN's anharmonic X–H stretches were on average 2.6% from 12 measured ones, some of them on free surfaces. That failed our check, as it did no better between like cases than predicting no change. Against 10 measured levels of dangling bonds at Si and SiC under SiO₂, HSE06 was 0.58 eV off on average (28% of the gap). That failed our check, as it did no better between like cases than predicting no change. On Si its +1/0 levels were on average 0.31 eV too low (28%), and its 0/−1 levels 0.13 eV too high (12%). On SiC those of a C adatom over a second-layer C, which may not be the measured centre, were 2.01 eV too high (62%). Against 46 measured levels of main-group defects in bulk crystals, placed in the middle of such stacks' channels, HSE06 gave a value for 43, and was 0.13 eV off on average (7% of the gap). That missed our marks, but beat predicting no change between like cases. Against 24 measured levels of transition metals placed likewise, HSE06 was 0.18 eV off on average (13% of the gap). That passed our check. Against 9 measured levels in insulators, which are less surely assigned, HSE06 gave a value for 7, and was 0.54 eV off on average (8% of the insulator's calculated gap), mostly too low. That missed our marks, but beat predicting no change between like cases. Against 36 measured valence offsets at insulators, HSE06 was 0.73 eV off on average (36% of their size), mostly too low. That missed our marks, but beat predicting no change between like cases. HSE06's isotropic hyperfine couplings were a median of 22% from 9 measured ones. That missed our marks, but beat predicting no change between like cases. This stack's HSE06 barrier for holes from amorphous InGaZnO₄ into amorphous Al₂O₃, as a mean over its interfaces, is 1.21 eV (127%) under one laboratory's measurement, and has the opposite sign, so which side's band edge is the higher is probably wrong here. A 4×4 k-mesh moved r²SCAN's formation energies of seven defects by up to 0.03 eV (about 1%) in a stack on Si that is 12 Å wide, and a Si vacancy's by 0.18 eV (about 5%) in one of 11 Å. The search for forms had one round unless the method says two, and it can miss a lower one, above all in a glass. After one round, a harder search put some charge over 0.1 eV lower in r²SCAN in 18 of 70 random defects, by 0.55 eV on average (19% of those formation energies) and up to 1.3. After two, a third round did so in 8 of 50 others, by 0.47 eV on average (23% of those formation energies) and up to 1.0. A state with fewer than two unpaired electrons had our DFT code's light search for lower electronic states, and its standard one lowered none of 180 such states. In 139 defects, VASP's r²SCAN levels on the same structures differed by 0.02 eV on average (0.8% of the first layer's HSE06 gap). In 73 cases drawn at random, a wider search from another seed found a passivated form over 0.1 eV lower in r²SCAN for 21, by up to 3.44 eV (74% of its binding energy). In 69 cases, VASP's r²SCAN binding energy on the same structures differed by 0.03 eV on average (0.5%).", "notes": ["The lone interstitial: In HSE06's charge −1 it brings the new bonds In21–O72, In39–O117, Al150–F271, Al154–O199, Al162–O239 and Al183–F271.", "In HSE06 the valence band of amorphous Al₂O₃ reaches into the gap of amorphous InGaZnO₄, to 0.37 eV, so a level or a Fermi level under that lies in that band.", "Bare: No vacancy was annealed. An ionic glass can close up around an ionised one, so charge +2 may reach lower forms, which would raise its levels. In two bulk cells of amorphous IGZO, anneals gained 0.5 to 0.9 eV, though much of that may have been the glass's own ageing.", "Bare: The defect may have further levels in its own layer's wider gap, since a charge whose orbital lies in the bands of amorphous InGaZnO₄ can't be kept on it here.", "Bare: At a level outside the gap of amorphous InGaZnO₄, one of the two charges would in time give its carrier to those bands. It stays at the defect here, since this thin cell's gap is wider or its own atoms hold it.", "With the passivant: In HSE06 these atoms have left their sites in the clean stack, by up to 1.7 Å: in charge 0, Al179. The energies and levels of such a charge include that rearrangement.", "With the passivant: Other charges were tried only in r²SCAN, which gave none that HSE06 took up. This cell can't show a shallow level.", "With the passivant: The defect may have further levels in its own layer's wider gap, since a charge whose orbital lies in the bands of amorphous InGaZnO₄ can't be kept on it here."], "conventions": "Edges, levels and orbitals count from each functional's own valence edge of amorphous InGaZnO₄, where that layer comes nearest to the bare defect, though a lone interstitial inside that layer counts from the edge at its own place. A built-in field makes that edge vary with depth, which moves any energy that changes the charge. A binding energy is what it takes to remove the passivant, and a reaction energy is negative where passivation gives energy off. An energy at an edge or at mid-gap has the Fermi level there in amorphous InGaZnO₄, and each defect in its lowest held charge. Atoms keep their numbers in the clean stack, added ones follow those, and z runs across the layers. Each near atom is at its periodic image nearest the defect, so a bond may cross the cell's edge. An IAO charge is an atom's charge in our DFT code's intrinsic atomic orbitals.", "band_edges_eV": {"HSE06": {"amorphous InGaZnO₄": {"valence": 0.0, "conduction": 2.62}, "amorphous Al₂O₃": {"valence": 0.37, "conduction": 5.8}}, "HISS": {"amorphous InGaZnO₄": {"valence": 0.0, "conduction": 3.55}, "amorphous Al₂O₃": {"valence": 0.3, "conduction": 6.81}}, "TASK": {"amorphous InGaZnO₄": {"valence": 0.0, "conduction": 2.47}, "amorphous Al₂O₃": {"valence": 0.27, "conduction": 6.38}}, "r²SCAN": {"amorphous InGaZnO₄": {"valence": 0.0, "conduction": 1.51}, "amorphous Al₂O₃": {"valence": 0.34, "conduction": 4.71}}}, "binding_energy_eV": {"against 2 free F atoms": {"with both in charge 0": {"HSE06": 11.99, "HISS": 12.53}, "at the valence edge": {"HSE06": 3.32, "r²SCAN": 5.83}, "at mid-gap": {"HSE06": 5.94, "HISS": 5.96, "r²SCAN": 7.34}, "at the conduction edge": {"HSE06": 8.57, "HISS": 9.51, "r²SCAN": 8.85}}}, "reaction_energy_at_mid-gap_eV": {"exchanging atoms with F₂ molecules": {"HSE06": -4.39, "HISS": -4.66, "r²SCAN": -5.63}, "from 2 HF, giving off H₂": {"r²SCAN": 0.0}}, "effect on the gap of amorphous InGaZnO₄": {"bare, it has the charge +2 across the gap, as a fixed charge or an ionised donor; with the passivant, it is neutral across the gap": ["HSE06", "HISS", "r²SCAN"]}, "lowest_held_charges_as_the_Fermi_level_rises_through_that_gap": {"bare": {"HSE06": ["+2"], "HISS": ["+2"], "TASK": ["+2"], "r²SCAN": ["+2"]}, "passivated": {"HSE06": ["0"], "HISS": ["0"], "r²SCAN": ["0"]}}, "charge_transition_levels_eV": {"bare": {"+2/0": {"HSE06": 4.33, "HISS": 5.06, "TASK": 3.71}}, "passivated": "No deep level was found."}, "agreement_of_the_functionals": {"spread_of_the_binding_energy_at_mid-gap": "1.40 eV, or 24% of HSE06's binding energy", "all_give_the_reaction_with_the_elements_one_sign": true, "all_give_one_effect_on_the_gap": true}, "bare_at_mid-gap_in_HSE06": [{"charge": "+2", "net_spin_moment_mu_B": 0, "atoms": [{"atom": "Al149", "bonds_angstrom": {"O105": 1.691, "O204": 1.701, "O130": 1.743, "O246": 1.783}, "bond_angles_degrees": [99.1, 103.8, 108.9, 110.0, 116.3, 117.5], "iao_charge": 1.3, "iao_charge_in_the_clean_stack": 1.29}, {"atom": "Al171", "bonds_angstrom": {"O229": 1.778, "O228": 1.795, "O210": 1.799, "O82": 1.887, "O205": 1.977}, "iao_charge": 1.3, "iao_charge_in_the_clean_stack": 1.25}, {"atom": "Al179", "bonds_angstrom": {"O112": 1.728, "O216": 1.764, "O62": 1.771, "O106": 1.802}, "bond_angles_degrees": [91.7, 100.5, 103.5, 111.2, 119.7, 130.3], "iao_charge": 1.29, "iao_charge_in_the_clean_stack": 1.26}, {"atom": "In40", "bonds_angstrom": {"O90": 2.032, "O78": 2.055, "O130": 2.088, "O103": 2.187, "O246": 2.339}, "iao_charge": 1.28, "iao_charge_in_the_clean_stack": 1.29}, {"atom": "O105", "bonds_angstrom": {"Al149": 1.691, "Al169": 1.736, "Al153": 1.912}, "bond_angles_degrees": [95.7, 117.6, 146.3], "iao_charge": -0.91, "iao_charge_in_the_clean_stack": -0.9}, {"atom": "Zn60", "bonds_angstrom": {"O95": 1.984, "O263": 2.023, "O140": 2.043, "O126": 2.121}, "bond_angles_degrees": [83.4, 96.0, 102.7, 104.0, 114.1, 142.2], "iao_charge": 1.52, "iao_charge_in_the_clean_stack": 1.52}, {"atom": "O129", "bonds_angstrom": {"Ga13": 1.972, "Ga10": 1.974, "Zn53": 2.141, "Ga18": 2.21}, "bond_angles_degrees": [80.0, 83.0, 86.8, 120.5, 141.8, 153.0], "iao_charge": -0.89, "iao_charge_in_the_clean_stack": -1.01}, {"atom": "O82", "bonds_angstrom": {"Al172": 1.869, "Al171": 1.887, "Al176": 1.97, "Al153": 2.084}, "bond_angles_degrees": [88.9, 89.3, 94.2, 97.7, 102.2, 171.6], "iao_charge": -0.88, "iao_charge_in_the_clean_stack": -0.87}], "distances_across_the_defect_angstrom": {"Al171–Al179": 4.13, "Al149–Al171": 4.35, "Al149–Al179": 4.98}, "new_bonds_angstrom": {"Ga18–O129": 2.21, "Zn60–O126": 2.12, "O82–Al176": 1.97, "O105–Al153": 1.91, "Al149–O246": 1.78}, "broken_bonds_angstrom": {"In40–O105": 3.51, "Zn60–O129": 2.97, "O82–Al149": 3.33, "Al156–O210": 2.45, "Al188–O229": 2.94}, "largest_move_of_a_host_atom_angstrom": {"within 5 Å": 1.38, "beyond": 0.7}, "included_correction_for_periodic_images_eV": 0.17}], "passivated_in_HSE06": [{"charge": "0", "net_spin_moment_mu_B": 0, "atoms": [{"atom": "F271", "bonds_angstrom": {"Al149": 1.885, "Al171": 1.899, "In25": 2.405}, "bond_angles_degrees": [92.1, 101.8, 119.7], "iao_charge": -0.48}, {"atom": "F272", "bonds_angstrom": {"Al182": 1.826, "Al149": 1.98}, "bond_angles_degrees": [133.9], "iao_charge": -0.52}, {"atom": "Al149", "bonds_angstrom": {"O105": 1.785, "O130": 1.803, "O204": 1.834, "F271": 1.885, "F272": 1.98, "O82": 2.017}, "iao_charge": 1.29, "iao_charge_in_the_clean_stack": 1.29}, {"atom": "Al171", "bonds_angstrom": {"O228": 1.846, "O210": 1.85, "O229": 1.878, "F271": 1.899, "O205": 1.928, "O82": 1.932}, "iao_charge": 1.28, "iao_charge_in_the_clean_stack": 1.25}, {"atom": "Al179", "bonds_angstrom": {"O112": 1.722, "O216": 1.726, "O266": 1.769, "O62": 1.782}, "bond_angles_degrees": [96.8, 103.4, 106.7, 110.6, 116.9, 122.4], "iao_charge": 1.24, "iao_charge_in_the_clean_stack": 1.26}, {"atom": "In22", "bonds_angstrom": {"O231": 2.059, "O203": 2.087, "O131": 2.151, "O64": 2.155, "O77": 2.194}, "iao_charge": 1.25, "iao_charge_in_the_clean_stack": 1.23}, {"atom": "O65", "bonds_angstrom": {"Ga19": 1.816, "Zn46": 1.971, "In35": 2.236}, "bond_angles_degrees": [99.2, 122.8, 137.5], "iao_charge": -0.98, "iao_charge_in_the_clean_stack": -0.95}, {"atom": "In25", "bonds_angstrom": {"O106": 2.057, "O225": 2.081, "O122": 2.127, "O229": 2.172, "F271": 2.405}, "iao_charge": 1.32, "iao_charge_in_the_clean_stack": 1.31}], "distances_across_the_defect_angstrom": {"Al149–Al171": 2.94, "Al149–Al179": 4.66, "Al171–Al179": 4.92}, "new_bonds_angstrom": {"In25–F271": 2.41, "In37–O218": 2.36, "In39–O117": 2.16, "Zn47–O240": 2.16, "O105–Al153": 1.98, "Al146–O213": 2.17, "Al149–F271": 1.88, "Al149–F272": 1.98, "Al163–O254": 2.22, "Al171–F271": 1.9, "Al179–O266": 1.77, "Al182–F272": 1.83}, "broken_bonds_angstrom": {"In22–O65": 3.13, "In25–O117": 2.86, "In37–O100": 2.9, "In39–O72": 3.25, "In40–O105": 2.8, "Zn47–O266": 2.59, "Zn59–O266": 3.31, "O106–Al179": 3.34, "Al156–O210": 2.53}, "largest_move_of_a_host_atom_angstrom": {"within 5 Å": 1.7, "beyond": 0.94}, "included_correction_for_periodic_images_eV": -0.01, "near_atoms_angstrom": {"F271": [-0.1, -0.86, 0.22], "F272": [0.18, 1.39, -0.39], "Al149": [1.49, -0.09, -0.45], "Al171": [0.19, -0.77, 2.09], "O210": [-0.76, 0.82, 2.17], "O82": [1.91, -0.11, 1.53], "Al182": [-0.82, 2.15, 0.93], "O130": [1.14, -0.02, -2.21], "O62": [-2.43, 1.44, 0.09], "O204": [2.25, -1.76, -0.38], "In31": [-0.47, -1.27, -2.68], "O105": [2.77, 1.15, -0.39], "O112": [-1.75, 0.37, -2.5], "O106": [-1.64, -2.42, -1.07], "O229": [0.93, -2.48, 1.87], "In25": [-0.33, -3.25, 0.28], "O205": [-1.53, -1.51, 2.59], "O113": [0.76, 3.07, 1.15], "Al179": [-3.03, 0.6, -1.37], "Al169": [2.19, 2.74, 0.18], "Zn59": [-1.04, 2.1, -2.62], "O84": [-1.09, 3.54, -1.34], "O228": [0.67, -0.79, 3.88], "O216": [-4.02, -0.69, -0.83], "O122": [-1.74, -4.05, 1.65], "O266": [-4.27, 1.44, -2.32], "O225": [0.03, -5.28, 0.01], "O64": [-2.82, -3.47, -8.57], "O203": [-0.59, -5.2, -8.76], "In22": [-1.86, -4.44, -10.24], "O131": [-2.35, -2.44, -10.84], "O231": [-3.32, 5.11, -10.34], "Zn46": [-2.69, -4.1, 11.53], "Ga19": [-3.68, -2.26, -12.12], "O77": [-0.63, -4.88, -12.0], "In35": [-5.09, -5.43, -11.31], "O65": [-3.9, -4.01, -12.56]}}], "higher_forms_with_the_passivant": {"charge 0": {"r²SCAN": [{"eV_higher": 0.25, "net_spin_moment_mu_B": 0, "new_bonds_angstrom": {"In39–O117": 2.39, "O105–Al153": 1.91, "Al146–O213": 2.13, "Al149–F271": 1.99, "Al149–F272": 1.97, "Al163–O254": 2.17, "Al171–F271": 2.02, "Al179–F271": 2.08, "Al182–F272": 1.89}, "broken_bonds_angstrom": {"In39–O72": 3.1, "In40–O105": 2.73, "O82–Al153": 2.32}}, {"eV_higher": 0.51, "net_spin_moment_mu_B": 0, "new_bonds_angstrom": {"Ga14–O62": 2.14, "In37–O218": 2.37, "In39–O117": 2.24, "Zn47–O240": 2.29, "Zn59–O130": 2.21, "O105–Al153": 1.91, "Al149–F271": 1.88, "Al149–F272": 1.88, "Al163–O254": 2.16, "Al169–F272": 1.86, "Al171–F271": 1.9, "Al179–O266": 1.74, "Al182–O196": 1.91}, "broken_bonds_angstrom": {"In22–O65": 3.1, "In25–O117": 2.63, "In37–O100": 2.84, "In39–O72": 3.26, "In40–O105": 2.94, "Zn47–O266": 2.45, "Zn59–O266": 3.9, "O62–Al182": 3.45, "O106–Al179": 3.35}}, {"eV_higher": 0.97, "net_spin_moment_mu_B": 0, "new_bonds_angstrom": {"In39–O117": 2.32, "Al149–F272": 1.78, "Al171–F271": 1.86, "Al179–F271": 1.85, "Al179–F272": 1.94}, "broken_bonds_angstrom": {"In39–O72": 3.07, "O82–Al171": 2.96, "Al188–O229": 2.55}}]}}, "charges_tried_and_not_held_with_the_passivant": {"r²SCAN": {"+2": "a hole lay in the stack's own filled states, wholly or in part"}}, "run_times": ["r²SCAN relaxation in our DFT code, 45 runs (269 to 271 atoms): 71 to 615 s each on 16 vCPUs (AMD EPYC).", "search of the defect's forms with the learned potential PET-MAD, 6 runs (269 to 271 atoms): 228 to 638 s each on 16 vCPUs (AMD EPYC, Intel Xeon).", "r²SCAN single point with a search for lower states in our DFT code, 5 runs (269 to 271 atoms): 120 to 208 s each on 16 vCPUs (AMD EPYC).", "r²SCAN rough single points on the proposed forms in our DFT code, 16 runs (269 to 271 atoms): 25 to 197 s each on 16 vCPUs (AMD EPYC).", "relaxations with a learned potential, and not DFT, 6 runs (269 to 271 atoms): 8 to 20 s each on one shared H100.", "HSE06 relaxation in our DFT code, 2 runs (270 to 271 atoms): 19 to 21 s each on one H200.", "HSE06 single point with a search for lower states in our DFT code, 3 runs (269 to 271 atoms): 35 to 37 s each on one H200.", "HSE06 relaxation in our DFT code, 3 runs (269 to 271 atoms): 285 to 454 s each on 16 vCPUs (AMD EPYC).", "HSE06 relaxation in our DFT code (269 atoms): 723 s on 32 vCPUs (AMD EPYC).", "HSE06 single point with a search for lower states in our DFT code (269 atoms): 37 s on one H100.", "HISS single point with a search for lower states in our DFT code, 3 runs (269 to 271 atoms): 53 to 85 s each on one H200.", "HISS single point with a search for lower states in our DFT code (270 atoms): 63 s on one H100.", "TASK single point with a search for lower states in our DFT code, 3 runs (269 to 270 atoms): 129 to 177 s each on 16 vCPUs (AMD EPYC).", "HSE06 single point with a search for lower states in our DFT code (271 atoms): 622 s on 32 vCPUs (AMD EPYC)."]}